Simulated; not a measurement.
{"material": "amorphous Si₄₀Ge₂₈W₂₄Ti₈ oxide", "nominal_atomic_percent": {"Ge": 8.64, "O": 69.14, "Si": 12.35, "Ti": 2.47, "W": 7.41}, "how_its_cells_were_made": "The learned potential PET-MAD-S 1.6 cooled 6 melts of about 101 atoms (starting temperature 3700 to 4200 K) at 81 to 92 K/ps, with its pressure corrected to DFT's, to 45% of their starting temperature, and then to 300 K in a few ps. VASP, in r²SCAN+rVV10 without spin, then relaxed each glass's atoms and volume at 0 K. Springs kept the hot anions from pairing. So fast a quench leaves more disorder than a real glass has, and the composition may really crystallise or unmix.", "cell": "Number 5 of 6. One cell's values scatter about the glass's.", "atoms_in_the_cell": {"Ge": 9, "O": 69, "Si": 12, "Ti": 3, "W": 7}, "structure": {"method": "A learned potential's quench, last relaxed in r²SCAN+rVV10 by our DFT code.", "cubic_cell_side_angstrom": 11.698, "positions_angstrom": {"Ge": [[3.22, 11.1, 2.98], [8.12, 3.49, 6.5], [9.95, 8.44, 8.73], [6.9, 9.0, 9.58], [1.58, 6.88, 10.56], [0.63, 3.88, 7.97], [7.77, 0.05, 10.38], [4.05, 6.34, 0.47], [6.53, 4.7, 8.92]], "O": [[3.24, 5.99, 7.14], [6.48, 10.58, 10.19], [11.57, 10.89, 0.44], [11.08, 4.38, 9.07], [0.61, 4.45, 6.35], [10.7, 6.31, 5.52], [11.01, 0.24, 9.81], [6.89, 4.35, 5.66], [10.7, 8.52, 7.17], [11.48, 9.58, 3.02], [7.56, 5.45, 10.07], [9.12, 4.49, 2.49], [1.87, 0.55, 9.4], [11.24, 1.48, 2.79], [5.06, 3.71, 9.18], [6.42, 1.26, 1.95], [11.63, 6.26, 11.11], [5.46, 5.77, 7.94], [9.72, 4.08, 6.3], [1.57, 11.58, 2.88], [7.69, 9.81, 3.6], [2.97, 9.03, 8.14], [4.04, 3.36, 6.58], [7.38, 1.48, 11.25], [11.12, 3.98, 4.02], [5.62, 9.94, 5.15], [7.7, 6.15, 0.96], [8.33, 1.8, 6.17], [3.61, 10.39, 10.42], [4.61, 5.26, 4.59], [7.69, 3.66, 8.17], [9.74, 8.54, 4.71], [3.43, 6.96, 9.51], [4.27, 11.56, 7.99], [5.65, 8.4, 8.5], [0.04, 6.88, 2.69], [0.88, 6.53, 8.9], [6.74, 5.18, 3.19], [9.26, 8.43, 1.72], [5.42, 5.8, 11.27], [2.0, 8.73, 1.86], [0.64, 8.31, 5.11], [1.74, 8.57, 10.93], [8.21, 0.54, 8.77], [4.23, 0.71, 3.5], [2.23, 3.92, 8.68], [4.16, 8.09, 6.13], [11.4, 3.64, 1.12], [9.86, 6.75, 9.13], [4.3, 8.07, 0.45], [9.06, 10.9, 11.2], [10.53, 0.02, 7.19], [2.52, 6.83, 3.83], [5.64, 2.86, 3.89], [6.7, 0.48, 4.37], [4.2, 5.74, 2.09], [3.21, 9.76, 4.17], [1.3, 10.83, 7.53], [3.74, 10.69, 1.39], [8.35, 9.13, 8.61], [7.06, 3.64, 1.04], [0.43, 2.13, 7.71], [9.02, 2.06, 1.63], [7.94, 10.69, 6.11], [10.85, 9.37, 9.92], [2.51, 5.8, 11.61], [7.1, 7.94, 10.91], [9.7, 11.16, 2.55], [4.92, 7.78, 3.69]], "Si": [[7.5, 2.08, 1.06], [5.72, 1.33, 3.41], [10.62, 10.7, 10.85], [10.95, 4.72, 5.46], [6.94, 6.37, 11.27], [10.88, 7.9, 5.68], [6.99, 10.66, 4.79], [7.67, 4.86, 1.92], [4.46, 8.9, 4.77], [11.19, 5.94, 9.6], [4.07, 6.39, 3.55], [5.94, 4.37, 4.34]], "Ti": [[11.58, 11.38, 2.24], [8.7, 0.3, 7.07], [3.06, 9.33, 0.32]], "W": [[4.08, 7.56, 7.96], [0.29, 0.42, 8.27], [2.98, 10.82, 8.81], [1.14, 8.01, 3.29], [10.47, 3.11, 2.42], [3.85, 4.4, 7.89], [9.46, 9.43, 3.07]]}}, "density": {"method": "The volume that VASP's r²SCAN+rVV10 gave after the learned potential's quench.", "known_error": "It was 4% from the measured density (root mean square) in 45 oxide glasses and dense films.", "g_per_cm3": 3.66}, "thermal_conductivity": {"method": "Calculated by the harmonic theory of Allen and Feldman, in r²SCAN+rVV10 without spin, by our plane-wave PAW DFT code. That relaxed the cell's atoms again at its volume, to 0.003 eV/Å, and found its force constants by perturbation theory, at 500 eV and Γ. They were interpolated to 4×4×4 wavevectors, with the long-ranged forces of the Born charges. A mode's diffusivity sums its couplings to the others by the heat flux, and we gave that sum's delta function a Gaussian's standard deviation of 1.3 meV, which is four spacings of the lower half of the modes. The modes have Bose–Einstein statistics, and the structure is frozen at every temperature. Anharmonicity, the long free paths of sound waves, any electrons' heat and a film's interfaces are left out.", "known_error": "It usually reads low, and it failed its check on films. For about 55 bulk oxide glasses at room temperature, it gave a median 0.8 of the measured value, and 0.65 to 1.1 for eight in ten. About a quarter of those were measured as diffusivities, which we multiplied by our own heat capacities. For 19 oxide and nitride films the median was 0.8 too, but that range was 0.5 to 1.6, and it predicted the changes between one laboratory's films no better than assuming none. In–Zn and In–Ga–Zn oxides read 0.45 to 0.75, and no oxide of Hf or Zr could be checked. Other temperatures are nearly unchecked, and the cold values can be much lower still, as Si₃N₄'s was at 100 K.", "cautions": ["Some of these results are doubtful; see the notes after them."], "at_300_k_w_per_m_k": 0.543, "along_x_y_and_z_at_300_k_w_per_m_k": [0.48, 0.593, 0.558], "by_temperature_w_per_m_k": {"100 K": 0.325, "150 K": 0.414, "200 K": 0.471, "250 K": 0.512, "300 K": 0.543, "400 K": 0.587, "500 K": 0.616, "600 K": 0.634}, "notes_on_the_results": {"cautions": ["In this cell, some interpolated modes away from Γ are imaginary, and are left out."]}}, "dielectric_response": {"method": "Perturbation theory in r²SCAN+rVV10 by our DFT code, on a shifted 2×2×2 mesh, with the ions' part from the harmonic modes at Γ. One soft mode can dominate that part in a cell.", "known_error": "These weren't themselves checked against measurements. In 356 oxide cells both constants were a median 2% above those of a method in VASP, whose static constant erred by about 25% against measured oxides. That one was 1.6 to 1.8 times too high for five of nine films with much La or Zr, and only 0.4 to 0.6 of the four highest measured constants, those of Nb₂O₅, SrTa₂O₆, LaLuO₃ and a bismuth borate.", "electronic_dielectric_constant": 2.73, "static_dielectric_constant": 6.62, "mean_born_charges_e": {"Ge": 3.46, "O": -1.75, "Si": 3.56, "Ti": 4.25, "W": 4.92}}, "run_times": ["r²SCAN+rVV10 relaxation, perturbation theory with a field and Allen–Feldman sums in our DFT code (100 atoms): 630 s on 16 vCPUs (AMD EPYC)."]}